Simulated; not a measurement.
{"formula": "Eu2Cu(SO4)2(TeO3)2", "space_group": "P-1", "property": "Mössbauer parameters", "of": {"nucleus": "151Eu"}, "method": {"name": "r²SCAN", "program": "dft", "known_error": "In our tests its isomer shifts missed 26 measured ones by 1.3 mm/s on average, of a range of 14."}, "notes": ["The parameters are for atoms at rest. Velocities are for the γ ray of 21.54 keV. They are calculated without the U, on the structure and in the magnetic order that r²SCAN+U gave. The coupling is eQVzz, for the ground level's tabulated quadrupole moment Q of +903 mb (Stone, IAEA, INDC(NDS)-0833, 2021).", "The isomer shift is against EuF₃, from the density at the nucleus by a straight line that is fitted to the measured shifts of 26 sites. It spreads the shifts of Eu(II) about half as widely again as they are measured. For Eu(III) it has held only in oxides and a fluoride. Beside Cl and Br, r²SCAN left that ion partly divalent, and its shift 4 mm/s too low. We haven't compared this nucleus's calculated couplings with measured ones.", "Spin–orbit coupling is left out, which can move the gradients at and beside Eu and Te. In our tests it moved some heavy elements' by next to nothing, and Bi's in Bi₂Se₃ by over half.", "The gradients are those of the magnetic state, whose order, uneven filling of the orbitals or slight distortion can give a site a gradient or an asymmetry that the structure's symmetry forbids.", "The remaining notes are on the crystal's structure and ground state.", "r²SCAN puts Eu's filled 4f levels too high, which narrows the gap of a compound of divalent Eu or closes it, and its volume can be 5% too small. It also binds trivalent Eu too weakly, by about 0.6 eV for each Eu atom beyond its usual error, in our test against measurement.", "Beside the open 4f shell of trivalent Ce, Eu or Yb, the gap in r²SCAN+U usually opens at the 4f levels, and was 4 to 8 times too narrow in our tests on five oxides.", "r²SCAN+U can choose the wrong magnetic order, or give one to a crystal that really has none."], "caution": "The crystal's structure or ground state is in some doubt; see the notes after the results.", "structure": {"cell": {"a": 5.213, "b": 7.978, "c": 8.22, "alpha": 61.88, "beta": 74.32, "gamma": 85.3}, "sites": [["Eu", "2i", 0.0668, 0.2518, 0.5174], ["Cu", "1a", 0, 0, 0], ["Te", "2i", 0.4922, 0.7317, 0.1511], ["S", "2i", 0.2567, 0.7467, 0.7543], ["O", "2i", 0.1461, 0.5864, 0.745], ["O", "2i", 0.1376, 0.7472, 0.9367], ["O", "2i", 0.1868, 0.9205, 0.5937], ["O", "2i", 0.2552, 0.9287, 0.153], ["O", "2i", 0.2624, 0.5628, 0.3872], ["O", "2i", 0.2678, 0.1851, 0.7625], ["O", "2i", 0.4519, 0.265, 0.2761]], "relaxed_in": "r²SCAN+U (U = 3 eV on Cu)", "starting_structure": "a measured one from the Crystallography Open Database"}, "values": {"sites": {"Eu": {"isomer_shift_mm_per_s": 0.0, "quadrupole_coupling_mm_per_s": null}}}, "ground_state": {"method": "r²SCAN+U", "program": "dft", "energy_above_hull_meV_per_atom": 0, "magnetic_order": "ferromagnetic", "kind_of_order_is_decided_in_this_method": false}, "notes_on_the_results": {"notes": ["At Eu the calculation gives a quadrupole coupling eQVzz of +7.43 mm/s, from Vzz = +5.91 at 39° to its shortest bond (to O) and η = 0.64, with Vzz in 10²¹ V/m².", "No quadrupole coupling is given as a value, since the f shell isn't half full, and this calculation can't be relied on for which of its orbitals are filled.", "No hyperfine field is given, since in our tests at Eu and Gd its contact part was 3 to 8 times the whole measured field.", "The remaining notes are on the crystal's structure and ground state.", "Its Eu has a moment of about 6 μB, which marks it as trivalent, or nearly so. The real trivalent ion has no moment in its ground state, since its orbital moment, which is left out here, cancels its spin. r²SCAN+U also puts its one empty majority-spin 4f level at or just above the Fermi level, which closes any real gap or makes it far too narrow.", "The magnetic order is undecided, since the lowest states are too close to rank with confidence.", "The electrons with a U may settle in several states, and this is the lowest that a search found in this cell."]}, "run_times": {"this_property": ["r²SCAN single point, 2 runs (21 atoms, spin-polarised): 62 s (45 k-points) and 5.2 min (360 k-points) on 16 vCPUs (AMD EPYC).", "r²SCAN single point with electric field gradients, 2 runs (21 atoms, spin-polarised): 4.9 min (360 k-points) and 8.2 min (672 k-points) on 16 vCPUs (AMD EPYC).", "Together these used 5.2 vCPU-hours."]}}